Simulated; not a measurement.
{"formula": "CuInVO5", "space_group": "P2_1/c", "property": "orbital make-up of the electronic states", "method": {"name": "r²SCAN+U (U = 3 eV on Cu and 1 eV on V), with Löwdin's projections of the states", "program": "our DFT code", "known_error": "In our tests on eleven compounds of Cr to Ni, VASP's U, which acts on other orbitals than our DFT code's, gave the d states 1 to 9 points more of the valence edge, in one made the lowest empty state another band's, and moved the d states' centre up by up to 0.4 eV and the anion's p down by up to 0.6 in the five where those were compared, while another choice of orbitals often changes a share by 10 to 60% of itself."}, "notes": ["Our DFT code projects the states on free atoms' orbitals, made orthogonal by Löwdin's method, and our own script averages over energy, so counts and shares are approximate.", "A shell's centre is the mean energy of the middle 80% of its filled states, over all its element's atoms, and its marks are the means around their 10% and 90% points. Its count includes its share of the bonds, so a formally empty shell has one too.", "What a shell has below the lowest energy that is counted, as in the 2s bands of N, O and F, is left out, so its count can be short.", "Energies are from the valence-band top, and states are counted down to −12 eV, or −17 for In 5s. A shell may have gaps between its marks, so its centre is a mean and needn't be a level. Weight in a distant band can pull a mark far out, and the centre too.", "The U lowers the filled states of the shell that it acts on and raises the empty ones, so these figures depend on its size.", "The shares of the highest filled and the lowest empty state are means over any states that are degenerate with them. Those within 0.3 eV can differ, since a flatter band nearby can outweigh that state.", "The rest of the states lies in shells that aren't named, such as most elements' outer s, or in no orbital, as between the atoms. Most metals' empty p shells aren't projected on, so their neighbours' counts and shares take in part of that weight.", "These states are calculated without spin–orbit coupling, which would split In 5p.", "The remaining notes are on the crystal's structure and ground state.", "In our tests on ten oxides and oxychlorides of divalent Cu, the gap in r²SCAN with a U missed measured ones by 0.4 eV on average, and was from 1.0 too narrow to 0.4 too wide.", "r²SCAN+U can choose the wrong magnetic order, or give one to a crystal that really has none."], "caution": "The crystal's structure or ground state is in some doubt; see the notes after the results.", "structure": {"cell": {"a": 8.784, "b": 6.17, "c": 15.304, "beta": 106.5}, "sites": [["Cu", "4e", 0.0672, 0.1445, 0.4337], ["Cu", "4e", 0.2865, 0.1129, 0.8364], ["In", "4e", 0.2972, 0.612, 0.8486], ["In", "4e", 0.3755, 0.1204, 0.0451], ["V", "4e", 0.0696, 0.1488, 0.1479], ["V", "4e", 0.3232, 0.6251, 0.1461], ["O", "4e", 0.0281, 0.0788, 0.8504], ["O", "4e", 0.0558, 0.6321, 0.8565], ["O", "4e", 0.1389, 0.1531, 0.0528], ["O", "4e", 0.1497, 0.6146, 0.0628], ["O", "4e", 0.2312, 0.1495, 0.2473], ["O", "4e", 0.2803, 0.6246, 0.2506], ["O", "4e", 0.2862, 0.1678, 0.43], ["O", "4e", 0.3715, 0.6055, 0.4335], ["O", "4e", 0.4179, 0.6409, 0.6407], ["O", "4e", 0.4467, 0.0903, 0.634]], "relaxed_in": "r²SCAN+U (U = 3 eV on Cu and 1 eV on V)", "starting_structure": "a calculated one from the Materials Project"}, "values": {"filled_shells": {"Cu 3d": {"electrons_per_atom": 9.2, "centre_eV": -3.17, "lower_mark_eV": -5.3, "upper_mark_eV": -1.1}, "In 5s": {"electrons_per_atom": 0.5, "centre_eV": -5.21, "lower_mark_eV": -6.3, "upper_mark_eV": -2.5}, "In 5p": {"electrons_per_atom": 0.7, "centre_eV": -3.77, "lower_mark_eV": -5.2, "upper_mark_eV": -1.6}, "V 3d": {"electrons_per_atom": 2.9, "centre_eV": -3.59, "lower_mark_eV": -5.1, "upper_mark_eV": -1.6}, "O 2p": {"electrons_per_atom": 4.9, "centre_eV": -2.72, "lower_mark_eV": -5.0, "upper_mark_eV": -0.9}}, "shares_within_0.3_eV_of_the_valence_band_top_percent": {"O 2p": 71, "Cu 3d": 22, "V 3d": 3, "In 5p": 1, "the rest": 3}, "shares_within_0.3_eV_of_the_conduction_band_bottom_percent": {"Cu 3d": 61, "O 2p": 20, "V 3d": 13, "In 5p": 1, "the rest": 6}, "shares_of_the_highest_filled_state_percent": {"O 2p": 74, "Cu 3d": 21, "V 3d": 2, "the rest": 3}, "shares_of_the_lowest_empty_state_percent": {"Cu 3d": 61, "O 2p": 19, "V 3d": 13, "In 5p": 1, "the rest": 6}}, "ground_state": {"method": "r²SCAN+U", "program": "our DFT code", "energy_above_hull_meV_per_atom": 1, "magnetic_order": "antiferromagnetic"}, "notes_on_the_results": {"notes": ["The remaining notes are on the crystal's structure and ground state.", "The electrons with a U may settle in several states, and this is the lowest that a search found in this cell."]}, "run_times": {"this_property": ["Our DFT code, r²SCAN+U single point with density of states (64 atoms, 36 k-points, 252-point k-mesh for the density of states, spin-polarised): 26 min on 16 vCPUs (AMD EPYC)."]}}